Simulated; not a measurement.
{"formula": "NbNi14Al", "space_group": "P4/mmm", "property": "magnetic ground state among collinear orders", "method": {"name": "r²SCAN", "program": "dft", "known_error": "On metals of V to Ni other than oxides and halides in our tests, it told rightly whether a magnet has a net moment or is an antiferromagnet in 82 of 96, made strong magnets' net moments 14% too large on average, and gave moments to 13 of 22 that have no magnetic order. Its competing phases and elements may have used any of our builds. Put on one zero, their energies agreed within 0.13 meV per atom in nine of ten, but about one magnetic run in fifty ended in another state."}, "notes": ["The moments are spins alone, and a site's is that within a sphere whose radius is about 0.4 of its atom's shortest bond.", "A label such as Ni1 counts that element's sites, in the structure's order.", "Moments that are too large can reverse the polarisation's sign, as they do in iron.", "In our tests r²SCAN made most magnetic metals' net moments too large, a few by over half. A weak moment can be several times too large, and even a large one may not be real."], "caution": "Some of these results are doubtful; see the notes after them.", "structure": {"cell": {"a": 5.003, "c": 7.052}, "sites": [["Nb", "1a", 0, 0, 0], ["Ni", "1b", 0, 0, 0.5], ["Ni", "1d", 0.5, 0.5, 0.5], ["Ni", "2e", 0, 0.5, 0.5], ["Ni", "2f", 0, 0.5, 0], ["Ni", "8r", 0.2525, 0.2525, 0.2574], ["Al", "1c", 0.5, 0.5, 0]], "relaxed_in": "r²SCAN", "starting_structure": "a calculated one from the Alexandria database"}, "values": {"magnetic_order": "ferromagnetic", "kind_of_order_is_decided_in_this_method": true, "net_moment_μB_per_formula_unit": 6.41, "magnetisation_T": 0.42, "site_moments_μB": {"Nb": -0.13, "Ni1": 0.99, "Ni2": 0.79, "Ni3": 0.74, "Ni4": 0.15, "Ni5": 0.47}, "spin_polarisation_at_fermi_level_percent": -76, "list_of_orders": [{"order": "parallel spins", "energy_meV_per_magnetic_atom": 0}, {"order": "spins opposed in all of the Ni5–Ni5 pairs at 3.63 Å", "energy_meV_per_magnetic_atom": 6.3}, {"order": "no moments", "energy_meV_per_magnetic_atom": 153}]}, "ground_state": {"method": "r²SCAN", "program": "dft", "energy_above_hull_meV_per_atom": 47}, "notes_on_the_results": {"notes": ["By their coarse meshes of k-points, the list's energies can be several meV off.", "The polarisation is averaged over about 0.1 eV, and is negative since it favours the minority spin.", "This is the lowest state found from 11 collinear starts. The list's distances and energies, per magnetic atom, are from rougher runs with fewer k-points, on the structure relaxed from parallel spins. With the two compared states relaxed and with the full k-points, the best other state lies 6.0 meV per magnetic atom higher. The atoms that count as magnetic here are 2/7 of the Ni."]}}